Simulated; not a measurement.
{"formula": "Cs4SnGeS6", "space_group": "Cm", "property": "relaxed structure and formation energy", "method": {"name": "r²SCAN+rVV10", "program": "dft"}, "notes": ["The values with spin–orbit coupling rest on a further run, with no atom moved. All the others leave it out.", "The hull is built from a list of measured and predicted phases of these elements, in the same method. Most of those were relaxed by a learned potential and then loosely by DFT, which in a few left the potential's cell as it was.", "A label such as Cs1 counts that element's sites, in the structure's order.", "The gap in r²SCAN+rVV10 is typically 20 to 30% too narrow, by our tests."], "values": {"formation_energy_eV_per_atom": -1.16, "energy_above_hull_meV_per_atom": 2, "cohesive_energy_eV_per_atom": 3.58, "band_gap_eV": 2.88, "gap_is_direct": false, "least_direct_gap_eV": 2.91, "density_g_per_cm3": 3.67, "volume_Å3_per_atom": 34.55, "magnetic_order": "none", "formation_energy_with_spin_orbit_eV_per_atom": -1.159, "band_gap_with_spin_orbit_eV": 2.88, "least_direct_gap_with_spin_orbit_eV": 2.91, "dimensions_of_bonding": 3, "is_polar": true, "nearest_neighbours_Å": {"Ge–S": 2.16, "Sn–S": 2.34, "Cs–S": 3.38}, "neighbours": {"Cs1 and Cs2": "7 S at 3.38 to 3.69 Å", "Cs3": "7 S at 3.52 to 4.11 Å [2 more S at 4.37 Å]", "Cs4": "7 S at 3.51 to 3.87 Å [2 more S at 4.49 Å]", "Sn": "4 S (2 at 2.34 and 2 at 2.47 Å) [SnS₄ tetrahedron, angles 90 to 118°]", "Ge": "4 S (2 at 2.16 and 2 at 2.32 Å) [GeS₄ tetrahedron, angles 97 to 118°]", "S1 and S2": "1 Ge at 2.16 Å and 5 Cs at 3.43 to 3.73 Å", "S3 and S4": "1 Sn at 2.34 Å and 5 Cs at 3.38 to 3.63 Å", "S5": "1 Ge at 2.32 Å, 1 Sn at 2.47 Å (Ge–S–Sn 87°) and 4 Cs at 3.58 to 4.11 Å"}, "shortest_distances_of_other_pairs_Å": {"Sn–Ge": 3.28}, "lowest_mixture_of_other_formulas": [{"formula": "Cs2GeS3", "space_group": "C2/m", "share_of_atoms": 0.5, "formation_energy_eV_per_atom": -1.163, "structure_is_by_analogy": true}, {"formula": "Cs2SnS3", "space_group": "C2/m", "share_of_atoms": 0.5, "formation_energy_eV_per_atom": -1.16, "structure_is_by_analogy": true}], "energy_above_that_mixture_meV_per_atom": 2}, "structure": {"cell": {"a": 13.92, "b": 7.198, "c": 10.044, "beta": 124.5}, "sites": [["Cs", "2a", 0, 0, 0], ["Cs", "2a", 0.1619, 0, 0.7199], ["Cs", "2a", 0.3823, 0, 0.5411], ["Cs", "2a", 0.7753, 0, 0.1745], ["Sn", "2a", 0.6943, 0, 0.5431], ["Ge", "2a", 0.4576, 0, 0.1736], ["S", "2a", 0.2872, 0, 0.1318], ["S", "2a", 0.4668, 0, 0.9661], ["S", "2a", 0.6886, 0, 0.7711], ["S", "2a", 0.8775, 0, 0.5848], ["S", "4b", 0.0667, 0.2583, 0.3471]], "relaxed_in": "r²SCAN+rVV10", "before_relaxation": {"source": "a calculated one from the Open Quantum Materials Database", "space_group": "P1", "cell": {"a": 7.338, "b": 7.948, "c": 9.055, "alpha": 73.78, "beta": 69.07, "gamma": 65.25}, "sites": [["Cs", "1a", 0, 0, 0], ["Cs", "1a", 0.1708, 0.4029, 0.2717], ["Cs", "1a", 0.4245, 0.7526, 0.4472], ["Cs", "1a", 0.7444, 0.6485, 0.8287], ["Sn", "1a", 0.7144, 0.1448, 0.4546], ["Ge", "1a", 0.454, 0.2598, 0.8188], ["S", "1a", 0.2701, 0.551, 0.8549], ["S", "1a", 0.3599, 0.1728, 0.638], ["S", "1a", 0.4627, 0.0457, 0.0318], ["S", "1a", 0.7041, 0.3772, 0.2258], ["S", "1a", 0.7892, 0.2402, 0.6609], ["S", "1a", 0.9112, 0.8296, 0.4172]]}}, "notes_on_the_results": {"notes": ["DFT reaches this structure both by itself and after a learned potential has taken the relaxation's first steps. No distortion of lower symmetry was looked for, except any that an order of spins or orbitals brings, so the crystal may be unstable against one.", "The crystal's relaxation began in space group P1 with 12 atoms in the primitive cell, and ended within 0.03 Å of the higher symmetry of space group Cm.", "Through its 4 S, Sn shares an edge with 1 Ge. Through its 4 S, Ge shares an edge with 1 Sn. That count leaves out Cs.", "The formation energy is relative to bcc Cs, grey Sn, diamond Ge and orthorhombic S₈.", "No other structure of this formula was found to lie lower.", "No moments survive from a start with parallel spins.", "The band gap is indirect, from Γ to the zone-boundary point k = (1, 0, −0.5). The least direct gap lies at Γ. Here k is in the reciprocal axes of the conventional cell."], "on_the_method": {"known_error": "On compounds with a large volume per atom in our tests, it missed measured formation enthalpies by 0.06 eV per atom and volumes by 1.7% on average. Its competing phases and elements may have used any of our builds. Put on one zero, their energies agreed within 0.13 meV per atom in nine of ten, but about one magnetic run in fifty ended in another state."}}, "run_times": {"relaxation_and_ground_state": ["The learned potential PET-MAD, first guess at the structure, which DFT may not use (12 atoms): 14 s on 4 vCPUs (AMD EPYC).", "r²SCAN+rVV10 single point, 2 runs (12 atoms, spin-polarised): 14 s (3×3×3 k-mesh) and 22 s (36 k-points) on 16 vCPUs (Intel Xeon).", "r²SCAN+rVV10 single point (12 atoms, 18 k-points): 36 s on 4 vCPUs (Intel Xeon).", "r²SCAN+rVV10 relaxation, 4 runs (12 atoms): from 10 s (36 k-points, 2 steps) to 42 s (18 k-points, 7 steps) on 16 vCPUs (Intel Xeon), summing to 1.8 min.", "r²SCAN+rVV10 single point with band energies, 2 runs (12 atoms, 36 k-points): 14 s (bands at 120 k-points) and 14 s (bands at 29 k-points) on 16 vCPUs (Intel Xeon).", "r²SCAN+rVV10+SOC single point with band energies (12 atoms, 18 k-points, bands at 13 k-points): 17 s on 16 vCPUs (Intel Xeon).", "Together these used 54 vCPU-minutes."]}}